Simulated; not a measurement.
{"material": "amorphous SiO₂/largely crystalline HfO₂ with an oxide layer of 50% Ac and 50% Ce, at 3.6×10¹⁴ cations/cm²", "family": "thinner and thicker dipole layers between amorphous silica and largely crystalline hafnia", "design": {"dopant": "Ce", "codopant": "Ac", "share": 50, "cations": 4}, "added_cations_1e14_per_cm2": {"Ac": 1.81, "Ce": 1.81}, "method": "Learned potentials made this structure. NEP89 quenched the two films, and PET-MAD relaxed them, and then, with every mass set to 25 u, melted the middle of the stack at 5000 K, held it at 3200 K for 4.5 ps, cooled it to 1400 K in 9 ps and then to 100 K, and relaxed it. r²SCAN at 500 eV (PAW, Γ point, dipole correction) then relaxed it for up to 12 steps, towards 0.12 eV/Å. Atoms tagged 0 stayed where the potentials put them, and those tagged 2 moved as one body. The undoped stacks' and crystalline oxides' values were calculated beforehand in the DFT code, with the same PAW files. A threshold shift is the vacuum step of a blank, which is the same stack with a layer of HfO₂, less this stack's. The blank's layer has as many cations as this one. What HSE06 adds to the blank is taken from a blank with eight. No cell was tested for whether bonds still join the silica to the hafnia.", "check_against_measurements": "At this dose the method failed its check. With La, Al and Y, mean shifts from the blank were 0.165 V off, where predicting no shift gives 0.166, though the three came out in the measured order. From the stack with no layer, which wasn't the check's zero, they were 0.05 V off. The measured values were interpolated or scaled from other doses, and the other elements and quantities are unchecked at this one. No measured shift was compared for Ac. No measured shift was compared for Ce.", "limits": "There is no silicon channel, gate metal or fixed charge, and the layer was put at the interface by hand. The potentials have no explicit long-range electrostatics. PET-MAD's energies favour large dipoles more than r²SCAN's do, so it probably exaggerates differences between layers. The slab's free faces can set its gap. The melt's height is fixed by an assumed volume for each oxide, which the added thickness mostly repeats.", "note": "This is one small glass. Its step scatters from glass to glass by 0.6 to 1.2 V, depending on the layer, so only the mean of many is a prediction. A state's shares are as the DFT code divides it among the atoms, and another division would give other shares.", "zero_of_the_shifts": "The blank only adds HfO₂ to HfO₂, which should shift nothing, yet its vacuum step lies 0.21 ± 0.05 V from that of the stack with no layer, for an unknown cause. So the zero of these shifts is unsure by about that much, and those from the blank were mostly more negative than the measured ones.", "threshold_shift_of_all_cells_V": {"mean": -0.385, "standard_error": 0.079, "cells": 124, "mean_from_the_stack_with_no_layer": -0.179}, "r2SCAN": {"vacuum_step_hafnia_less_silica_eV": -0.384, "slab_gap_eV": 0.834, "highest_filled_state_shares": {"O": 0.95, "Si": 0.0, "Hf": 0.05, "Ce": 0.0, "Ac": 0.0}, "lowest_empty_state_shares": {"O": 0.05, "Si": 0.0, "Hf": 0.0, "Ce": 0.95, "Ac": 0.0}, "threshold_shift_V": -1.403, "largest_force_left_eV_per_angstrom": 0.633, "dopants": {"Ac": {"effective_coordination_number": 5.26, "oxygen_bond_angstrom": 2.532, "share_of_its_oxygens_on_Si": 0.42, "share_of_its_oxygens_on_Hf": 0.83}, "Ce": {"effective_coordination_number": 5.3, "oxygen_bond_angstrom": 2.265, "share_of_its_oxygens_on_Si": 0.45, "share_of_its_oxygens_on_Hf": 0.64}}, "Si_O_Si_bridges": 39, "oxygens_on_one_Si": 18, "O_O_bonds": 0}, "structure_from_the_learned_potentials": {"cell_angstrom": [10.5, 10.5, 28.0], "elements": "O O O O O Si Si O Si Si Si Si O O O O O O Si O O O Si O Si Si O Si Si O O O O O O Si O O O O Si O O O O Si Si Si O O O Si Si Si O O O O O O O Si O O O Si O O Si Si O O Hf O O O Hf Hf O O O O Hf O O Hf O O Hf O Hf O O O Hf O O O O O Hf Hf O O O O O O O Hf O O O O O O O Hf Hf Hf Hf O O O O O Hf O O Hf Hf O O Hf Hf O O Hf Hf O Hf Hf O O Ce O Ac O O O O Ac O Ce O", "tags": "00011101110100101100001110110011101000110001010010101100001001111000111112211211212111211122221112222112222221121112112221112222221211211211122111111111111", "positions_angstrom": [[0.65, 7.372, 8.699], [7.923, 1.244, 8.927], [8.606, 9.774, 5.914], [0.884, 5.259, 13.686], [2.022, 7.177, 12.39], [7.411, 7.089, 10.056], [7.054, 9.508, 6.357], [6.155, 8.055, 10.374], [8.257, 2.803, 9.312], [4.541, 5.823, 12.543], [3.577, 5.791, 7.289], [0.855, 6.057, 12.257], [9.646, 9.429, 8.222], [1.666, 3.479, 5.362], [8.749, 8.002, 10.191], [0.365, 2.667, 7.46], [7.97, 4.029, 12.995], [9.923, 6.758, 12.258], [6.63, 6.561, 7.092], [2.725, 1.775, 6.984], [2.504, 6.864, 6.69], [7.392, 6.573, 8.537], [5.456, 0.838, 11.619], [1.312, 1.602, 11.222], [6.586, 2.793, 17.715], [6.426, 0.661, 8.665], [5.645, 0.574, 10.047], [7.099, 4.415, 11.688], [10.016, 9.482, 6.654], [9.395, 3.806, 5.59], [9.636, 2.708, 10.194], [5.637, 4.672, 12.348], [3.752, 1.139, 11.583], [0.58, 0.2, 6.471], [9.3, 0.756, 12.106], [1.262, 1.297, 7.474], [8.175, 3.65, 7.903], [7.003, 2.709, 5.663], [7.176, 3.457, 10.359], [3.77, 5.766, 11.127], [0.353, 3.848, 6.314], [1.536, 0.612, 8.902], [5.041, 6.431, 7.381], [4.81, 1.054, 14.757], [3.737, 4.37, 6.544], [3.394, 5.576, 15.524], [5.783, 1.675, 5.973], [3.136, 2.977, 5.978], [6.304, 1.855, 12.435], [4.432, 2.27, 5.245], [2.583, 4.157, 15.8], [7.929, 3.869, 6.316], [2.701, 5.006, 10.229], [10.174, 1.998, 11.567], [6.676, 9.743, 7.93], [6.801, 7.912, 6.187], [5.627, 1.62, 7.607], [6.175, 0.134, 5.531], [3.836, 5.552, 13.952], [0.434, 5.36, 6.93], [0.163, 8.031, 6.237], [10.101, 8.425, 9.385], [0.4, 9.099, 10.611], [2.776, 2.883, 13.036], [1.238, 5.175, 10.917], [0.928, 6.899, 7.143], [2.892, 5.455, 8.721], [7.207, 5.324, 6.205], [5.002, 8.501, 11.405], [2.701, 2.445, 11.512], [3.055, 3.409, 10.305], [1.583, 1.392, 14.845], [2.07, 10.115, 10.626], [1.494, 0.336, 20.742], [10.239, 8.442, 22.752], [6.836, 9.505, 18.917], [3.04, 0.74, 13.856], [3.242, 1.753, 21.225], [4.964, 7.4, 12.603], [10.43, 2.954, 12.809], [6.743, 0.383, 22.696], [0.144, 8.415, 14.471], [10.24, 7.002, 21.228], [4.619, 5.738, 16.536], [7.512, 2.833, 16.347], [9.747, 2.506, 17.246], [4.99, 8.116, 20.938], [3.334, 4.521, 18.68], [1.425, 0.477, 18.668], [3.592, 9.339, 14.534], [4.991, 9.589, 22.327], [8.502, 5.588, 20.742], [3.241, 0.384, 22.698], [8.488, 8.114, 20.94], [2.019, 8.172, 14.049], [2.869, 9.61, 18.287], [0.006, 9.499, 18.404], [6.737, 8.442, 22.755], [4.991, 2.868, 20.935], [6.742, 5.632, 22.697], [4.991, 4.339, 22.325], [3.178, 2.953, 17.628], [9.925, 3.417, 15.401], [10.244, 5.633, 22.702], [3.241, 5.634, 22.7], [3.242, 8.444, 22.752], [8.502, 0.336, 20.742], [1.493, 5.586, 20.743], [10.243, 0.382, 22.7], [5.58, 9.793, 14.974], [7.507, 5.885, 11.097], [8.492, 2.865, 20.94], [6.628, 4.328, 18.336], [10.084, 6.806, 19.153], [10.101, 1.477, 19.137], [1.49, 8.114, 20.941], [1.919, 9.933, 12.689], [1.129, 3.326, 14.411], [3.24, 7.004, 21.227], [6.739, 7.003, 21.228], [1.492, 9.589, 22.327], [6.64, 6.799, 19.083], [3.099, 1.657, 19.134], [1.296, 2.07, 17.308], [4.996, 0.34, 20.742], [10.243, 3.192, 22.749], [8.492, 9.588, 22.327], [6.74, 3.193, 22.751], [1.494, 2.865, 20.938], [1.494, 4.338, 22.327], [8.462, 5.767, 18.521], [3.244, 3.192, 22.751], [8.747, 6.437, 16.701], [5.02, 5.623, 18.542], [6.74, 1.755, 21.226], [9.408, 4.075, 18.283], [7.861, 7.959, 13.594], [8.495, 4.338, 22.326], [4.905, 9.117, 18.731], [3.801, 7.294, 18.948], [8.552, 10.453, 18.654], [10.243, 1.752, 21.225], [4.992, 5.589, 20.741], [8.902, 0.721, 16.88], [9.288, 8.996, 12.786], [2.362, 6.86, 15.647], [1.402, 7.551, 17.985], [3.667, 8.918, 10.6], [5.458, 9.834, 12.306], [5.314, 9.233, 16.786], [5.053, 2.511, 17.265], [8.948, 5.886, 14.524], [7.148, 1.74, 18.839], [7.833, 2.018, 14.225], [7.425, 0.036, 14.456]]}, "structure_after_r2SCAN": {"cell_angstrom": [10.5, 10.5, 28.0], "elements": "O O O O O Si Si O Si Si Si Si O O O O O O Si O O O Si O Si Si O Si Si O O O O O O Si O O O O Si O O O O Si Si Si O O O Si Si Si O O O O O O O Si O O O Si O O Si Si O O Hf O O O Hf Hf O O O O Hf O O Hf O O Hf O Hf O O O Hf O O O O O Hf Hf O O O O O O O Hf O O O O O O O Hf Hf Hf Hf O O O O O Hf O O Hf Hf O O Hf Hf O O Hf Hf O Hf Hf O O Ce O Ac O O O O Ac O Ce O", "tags": "00011101110100101100001110110011101000110001010010101100001001111000111112211211212111211122221112222112222221121112112221112222221211211211122111111111111", "positions_angstrom": [[0.65, 7.372, 8.699], [7.923, 1.244, 8.927], [8.606, 9.774, 5.914], [0.644, 5.101, 13.5], [1.742, 7.396, 12.554], [7.43, 7.13, 10.045], [7.054, 9.508, 6.357], [6.22, 8.172, 10.359], [8.201, 2.827, 9.331], [4.397, 5.997, 12.414], [3.577, 5.791, 7.289], [0.607, 6.242, 12.359], [9.646, 9.429, 8.222], [1.666, 3.479, 5.362], [8.816, 7.95, 10.189], [0.365, 2.667, 7.46], [7.755, 4.092, 12.973], [9.678, 6.99, 12.62], [6.63, 6.561, 7.092], [2.725, 1.775, 6.984], [2.504, 6.864, 6.69], [7.392, 6.573, 8.537], [5.431, 0.987, 11.548], [1.243, 1.735, 11.132], [6.224, 3.677, 17.424], [6.426, 0.661, 8.665], [5.61, 0.601, 10.01], [6.94, 4.46, 11.627], [10.016, 9.482, 6.654], [9.395, 3.806, 5.59], [9.509, 2.774, 10.322], [5.422, 4.784, 12.145], [3.789, 1.411, 11.525], [0.58, 0.2, 6.471], [9.355, 0.452, 11.704], [1.262, 1.297, 7.474], [8.175, 3.65, 7.903], [7.003, 2.709, 5.663], [7.053, 3.534, 10.271], [3.544, 6.097, 11.07], [0.353, 3.848, 6.314], [1.536, 0.612, 8.902], [5.041, 6.431, 7.381], [5.247, 1.115, 14.643], [3.737, 4.37, 6.544], [3.092, 5.988, 15.29], [5.783, 1.675, 5.973], [3.136, 2.977, 5.978], [6.328, 1.993, 12.326], [4.432, 2.27, 5.245], [2.26, 4.607, 15.612], [7.929, 3.869, 6.316], [2.474, 5.252, 10.246], [10.094, 1.862, 11.565], [6.676, 9.743, 7.93], [6.801, 7.912, 6.187], [5.627, 1.62, 7.607], [6.175, 0.134, 5.531], [3.655, 5.722, 13.794], [0.434, 5.36, 6.93], [0.163, 8.031, 6.237], [10.144, 8.447, 9.405], [0.533, 9.06, 10.59], [2.59, 2.933, 13.104], [1.001, 5.573, 10.876], [0.928, 6.899, 7.143], [2.892, 5.455, 8.721], [7.207, 5.324, 6.205], [5.024, 8.638, 11.34], [2.584, 2.578, 11.557], [2.821, 3.676, 10.46], [2.142, 1.687, 15.267], [2.052, 10.232, 10.64], [1.006, 1.148, 20.467], [9.75, 9.253, 22.477], [6.352, 10.418, 18.589], [3.351, 1.024, 13.972], [2.754, 2.564, 20.951], [4.927, 7.532, 12.525], [10.245, 2.466, 13.043], [6.255, 1.195, 22.422], [0.05, 9.122, 14.489], [9.752, 7.813, 20.954], [4.303, 6.226, 16.307], [7.124, 3.826, 16.047], [9.242, 3.3, 17.156], [4.502, 8.928, 20.664], [2.893, 5.119, 18.428], [1.04, 1.14, 18.368], [3.713, 9.534, 14.382], [4.503, 10.401, 22.052], [8.014, 6.399, 20.468], [2.753, 1.195, 22.424], [8.0, 8.925, 20.666], [1.879, 8.697, 13.943], [2.525, 10.292, 17.883], [-0.47, 10.297, 18.062], [6.249, 9.254, 22.48], [4.502, 3.679, 20.66], [6.254, 6.444, 22.423], [4.503, 5.15, 22.051], [2.804, 3.561, 17.357], [9.584, 3.675, 15.201], [9.756, 6.444, 22.427], [2.753, 6.446, 22.425], [2.754, 9.255, 22.478], [8.014, 1.148, 20.468], [1.005, 6.398, 20.468], [9.755, 1.193, 22.425], [5.801, 9.584, 14.667], [7.446, 5.934, 11.106], [8.003, 3.676, 20.665], [6.223, 5.151, 18.163], [9.542, 7.695, 18.873], [9.678, 2.231, 18.858], [1.002, 8.926, 20.667], [2.032, 10.365, 12.708], [0.93, 3.335, 14.511], [2.751, 7.815, 20.953], [6.25, 7.815, 20.954], [1.003, 10.4, 22.053], [6.014, 7.725, 18.791], [2.627, 2.333, 18.872], [0.795, 2.803, 17.001], [4.508, 1.152, 20.467], [9.755, 4.003, 22.475], [8.003, 10.399, 22.053], [6.251, 4.005, 22.476], [1.006, 3.676, 20.664], [1.005, 5.149, 22.052], [7.934, 6.696, 18.228], [2.755, 4.004, 22.477], [8.087, 7.332, 16.424], [4.487, 6.301, 18.322], [6.252, 2.566, 20.952], [9.075, 5.131, 17.72], [7.197, 8.187, 13.834], [8.006, 5.15, 22.052], [4.586, 9.586, 18.295], [3.236, 7.918, 18.676], [8.1, 11.224, 18.382], [9.754, 2.563, 20.951], [4.504, 6.4, 20.466], [8.309, 1.508, 16.496], [8.905, 9.203, 13.064], [2.07, 7.259, 15.422], [0.912, 8.231, 17.655], [3.68, 9.072, 10.576], [5.48, 9.977, 12.25], [5.263, 9.253, 16.486], [4.728, 3.231, 17.029], [8.483, 5.902, 14.615], [6.971, 2.649, 18.444], [7.483, 2.176, 14.408], [7.644, 0.113, 14.226]]}, "run_times": ["melt and quench of 2 cells with the learned potential PET-MAD, 64 runs (155 atoms): 1,849 to 4,348 s each on 4 vCPUs (AMD EPYC, Intel Xeon).", "r²SCAN relaxation, 128 runs (155 atoms): 403 to 8,822 s each on 16 vCPUs (AMD EPYC, Intel Xeon).", "HSE06 single point, 4 runs (155 atoms): 722 to 1,228 s each on 16 vCPUs (AMD EPYC, Intel Xeon)."]}